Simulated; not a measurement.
{"formula": "BAs", "crystal": "BAs", "space_group": "F-43m", "property": "how much a point defect lowers the lattice thermal conductivity", "of": {"defect": "Fe between the atoms", "charge": 1, "unpaired_electrons": 3, "masses_amu": {"Fe": 55.8}, "1e20_per_cm3_as_percent_of_the_atoms": 0.14}, "series": ["Defects between the atoms in BAs, at a charge of +1, as scatterers of heat", "Fe between the atoms in BAs, at each charge, as a scatterer of heat", "Fe between the atoms in different crystals, at a charge of +1, as a scatterer of heat"], "method": {"programs": "VASP 6.6.1 for the forces, phono3py 4.13 for three-phonon scattering and the Boltzmann equation, FourPhonon 1.3 for four-phonon scattering, and our own scripts for the sum over the three lowest branches, isotope scattering (by Tamura's formula), relaxations, force constants and T-matrix", "steps": ["The defect's spin and starting structure were taken from a separate search of ours in VASP, among several structures. By that search's energies in r²SCAN, set against HSE06's band edges, this is its stable charge for Fermi levels from 0 to 0.44 eV above the valence-band top, in a gap of 1.83 eV.", "It was relaxed in r²SCAN in supercells of 64 and 216 sites, and from r²SCAN's structure in HSE06 and in PBEsol in 64, each at that method's own lattice constants, in a uniform background charge, with its spin held. Since one k-point can distort a defect in the small supercell, r²SCAN relaxed it there with 4 symmetric ones, and the force that one alone then leaves was taken out of the other two methods' relaxations. Its distances and stretching constants are given for the large supercell in r²SCAN, and for the small one in the other two. ", "In each of those, force constants were calculated for the guest and its first neighbours, and for any far-moved or spin-bearing atoms and their neighbours, by moves of ±0.02 Å, with symmetry used for equivalent atoms. HSE06 and PBEsol take the change from the small supercell to the large one from r²SCAN. Further out, to about 9 Å, the change in the force constants comes from the defect's strain and the pure crystal's third-order constants.", "Each phonon's rate of scattering is the T-matrix's, which holds to all orders for one defect in an endless crystal (after Mingo and others, 2010). It's averaged over the defect's orientations, multiplied by the concentration, and added to the phonon's other rates. A rate that is given for a frequency is a weighted mean over the phonons within about 12% of it, each scaled to it as the fourth power (or within about 20% and as the square, for the pure crystal's). So near a sharp resonance it can be far from the rate at that very frequency. Mass and bonds interfere, so their separate parts don't add up to the whole. A resonance here is a frequency at which one scattering channel's phase shift rises through an odd multiple of π/2, where that channel scatters as strongly as it can. It may be sharp or very broad, and is counted only if the shift goes on by at least 0.1π before it falls back. The shifts are found with the crystal's spectrum smoothed over about 0.2% of its highest frequency, so a resonance that needs a sharper feature of that spectrum, such as a flat band's edge, isn't counted. In 200 tests on coarser grids of frequencies and wavevectors, 96% gave the same result within 3%. In the others the lowest resonance moved by up to 60%, or was found on only one grid.", "The pure crystal was relaxed in each method, at 0 K and with no thermal expansion. HSE06's was relaxed in r²SCAN with the hybrid's change in the forces and stress added, as found in a supercell of 64 atoms.", "Its harmonic force constants come from moving each atom by ±0.02 Å, in r²SCAN in a supercell of 216 atoms. HSE06's and PBEsol's are those, plus the method's own difference from r²SCAN in 64 atoms. Each supercell has one k-point, away from Γ, and a cutoff of 420 eV. The dipoles' long-range part has VASP's Born charges in PBEsol, and the electronic permittivity in r²SCAN from our DFT code.", "Its third- and fourth-order constants were fitted to the forces in small, randomly shaken supercells, in r²SCAN and in PBEsol. HSE06 has no fit of its own. It takes r²SCAN's, with the third order multiplied by 1.04, the ratio of the two methods' cubic forces in one shaken supercell.", "The conductivity is the lattice's alone, with three-phonon, four-phonon and natural isotope scattering, and is a mean over directions unless one is named. Relaxation times were summed over a mesh of 29,791 wavevectors, except in the three lowest branches, which our own script summed over 6,000 distinct ones that crowd towards Γ. There the three- and four-phonon rates are interpolated, with the three-phonon ones near Γ calculated on meshes two and four times as fine. For longer waves than were calculated, both are taken to fall as the square of the frequency. What the full solution of the Boltzmann equation adds to the relaxation times' result was taken from a mesh of 9,261 wavevectors, and the tunnelling between branches was added."], "known_error": "This method missed our pass mark against measurements at 300 K. For 11 impurities that give few free carriers, r²SCAN's added thermal resistivity is typically off by a factor of 1.6, either way, where the mark was 1.5. The worst three are off by 2.5 to 3, and the conductivity itself typically by 22%. Of 21 pairs of their samples that differ clearly, 15 are in the right order. A twelfth impurity gave no result. No interstitial is in that check. It's much worse for dopants that give free carriers. For five in Si, 3C-SiC and GaN, the measured added resistivity is typically four times r²SCAN's, and can be far more, probably because the carriers' own scattering is left out. So these values aren't those of a crystal with that many free carriers. The change in the force constants is cut off beyond the nearest atoms, in every method alike. Against r²SCAN's own forces for a frozen sound wave, on ten dopants, that put the bonds' part of the scattering off by about 10% in the middle of the acoustic band, and by a typical factor of 1.5 (2.7 at worst) at the lowest frequencies tested, either way. Against published calculations of 12 defects, r²SCAN's added resistivity is within 40% for nine. For three shallow dopants it's about two to four times smaller than theirs, which we haven't explained."}, "results": {"r²SCAN": {"mean_conductivity_at_300_K_without_free_carriers_W_per_m_K": {"pure": 1450, "1e17 per cm³": 1400, "1e18 per cm³": 1130, "1e19 per cm³": 459, "1e20 per cm³": 129, "1e21 per cm³": 49.8}, "defects_per_cm3_that_lower_it_by": {"a tenth": 3.9e+17, "half": 4e+18}, "with_1e20_defects_per_cm3": {"fall_at_300_K_percent": 91, "added_thermal_resistivity_at_300_K_m_K_per_kW": 7.1, "conductivity_at_300_K_with_part_of_the_scattering_W_per_m_K": {"the change of the bonds alone, as if the guest had no mass": 154}, "other_conductivities_W_per_m_K": {"at 200 K": {"pure": 2620, "with_defects": 184}, "at 400 K": {"pure": 882, "with_defects": 106}, "at 600 K": {"pure": 435, "with_defects": 83.3}, "with boundaries that limit free paths to 20 nm, at 300 K": {"pure": 24.7, "with_defects": 17.1}, "with boundaries that limit free paths to 100 nm, at 300 K": {"pure": 111, "with_defects": 40.4}, "with boundaries that limit free paths to 1000 nm, at 300 K": {"pure": 617, "with_defects": 74.7}}, "below_which_half_of_the_heat_is_carried_by_relaxation_times_at_300_K": {"frequency_THz": {"pure": 5.7}, "free_path_nm": {"pure": 870}}, "mean_scattering_rates_of_phonons_at_300_K_per_ns": {"1.5 THz": {"in_the_pure_crystal": 3.8}, "2 THz": {"in_the_pure_crystal": 7.9}, "3 THz": {"in_the_pure_crystal": 8.1}, "4 THz": {"in_the_pure_crystal": 4.7}, "6 THz": {"in_the_pure_crystal": 3.8}, "8 THz": {"in_the_pure_crystal": 9.2}}}, "lowest_resonance": {"frequency_THz": 4.2}, "the_guest's_neighbours": [{"to": "3 B", "distance_Å": 2.11, "stretching_constant_eV_per_Å2": 4.2}, {"to": "1 B", "distance_Å": 2.15, "stretching_constant_eV_per_Å2": 5.0}, {"to": "3 As", "distance_Å": 2.46, "stretching_constant_eV_per_Å2": 4.3}, {"to": "3 As", "distance_Å": 2.52, "stretching_constant_eV_per_Å2": 4.6}], "principal_stiffnesses_against_moving_that_atom_alone_eV_per_Å2": {"Fe": [8.8, 8.8, 14.8]}}, "HSE06": {"mean_conductivity_at_300_K_without_free_carriers_W_per_m_K": {"pure": 1620, "1e17 per cm³": 1560, "1e18 per cm³": 1220, "1e19 per cm³": 467, "1e20 per cm³": 129, "1e21 per cm³": 47.4}, "defects_per_cm3_that_lower_it_by": {"a tenth": 3.2e+17, "half": 3.4e+18}, "with_1e20_defects_per_cm3": {"fall_at_300_K_percent": 92, "added_thermal_resistivity_at_300_K_m_K_per_kW": 7.1, "conductivity_at_300_K_with_part_of_the_scattering_W_per_m_K": {"the change of the bonds alone, as if the guest had no mass": 143}, "other_conductivities_W_per_m_K": {"at 200 K": {"pure": 2810, "with_defects": 184}, "at 400 K": {"pure": 1010, "with_defects": 106}, "at 600 K": {"pure": 505, "with_defects": 83.7}, "with boundaries that limit free paths to 20 nm, at 300 K": {"pure": 25.3, "with_defects": 17.1}, "with boundaries that limit free paths to 100 nm, at 300 K": {"pure": 114, "with_defects": 39.5}, "with boundaries that limit free paths to 1000 nm, at 300 K": {"pure": 657, "with_defects": 72.5}}, "below_which_half_of_the_heat_is_carried_by_relaxation_times_at_300_K": {"frequency_THz": {"pure": 5.8}, "free_path_nm": {"pure": 960}}, "mean_scattering_rates_of_phonons_at_300_K_per_ns": {"1.5 THz": {"in_the_pure_crystal": 3.2}, "2 THz": {"in_the_pure_crystal": 6.8}, "3 THz": {"in_the_pure_crystal": 7.6}, "4 THz": {"in_the_pure_crystal": 4.7}, "6 THz": {"in_the_pure_crystal": 3.5}, "8 THz": {"in_the_pure_crystal": 8.4}}}, "lowest_resonance": {"frequency_THz": 4.1}, "the_guest's_neighbours": [{"to": "2 B", "distance_Å": 2.11, "stretching_constant_eV_per_Å2": 4.4}, {"to": "1 B", "distance_Å": 2.14, "stretching_constant_eV_per_Å2": 3.6}, {"to": "1 B", "distance_Å": 2.15, "stretching_constant_eV_per_Å2": 5.6}, {"to": "1 As", "distance_Å": 2.43, "stretching_constant_eV_per_Å2": 5.2}, {"to": "2 As", "distance_Å": 2.48, "stretching_constant_eV_per_Å2": 5.7}, {"to": "2 As", "distance_Å": 2.49, "stretching_constant_eV_per_Å2": 4.5}, {"to": "1 As", "distance_Å": 2.52, "stretching_constant_eV_per_Å2": 5.2}], "principal_stiffnesses_against_moving_that_atom_alone_eV_per_Å2": {"Fe": [9.6, 9.8, 16.1]}}, "PBEsol": {"mean_conductivity_at_300_K_without_free_carriers_W_per_m_K": {"pure": 1250, "1e17 per cm³": 1220, "1e18 per cm³": 1000, "1e19 per cm³": 424, "1e20 per cm³": 125, "1e21 per cm³": 49.6}, "defects_per_cm3_that_lower_it_by": {"a tenth": 4.4e+17, "half": 4.6e+18}, "with_1e20_defects_per_cm3": {"fall_at_300_K_percent": 90, "added_thermal_resistivity_at_300_K_m_K_per_kW": 7.2, "conductivity_at_300_K_with_part_of_the_scattering_W_per_m_K": {"the change of the bonds alone, as if the guest had no mass": 153}, "other_conductivities_W_per_m_K": {"at 200 K": {"pure": 2250, "with_defects": 182}, "at 400 K": {"pure": 770, "with_defects": 101}, "at 600 K": {"pure": 382, "with_defects": 78.6}, "with boundaries that limit free paths to 20 nm, at 300 K": {"pure": 24.3, "with_defects": 16.6}, "with boundaries that limit free paths to 100 nm, at 300 K": {"pure": 108, "with_defects": 38.5}, "with boundaries that limit free paths to 1000 nm, at 300 K": {"pure": 569, "with_defects": 70.0}}, "below_which_half_of_the_heat_is_carried_by_relaxation_times_at_300_K": {"frequency_THz": {"pure": 5.4}, "free_path_nm": {"pure": 840}}, "mean_scattering_rates_of_phonons_at_300_K_per_ns": {"1.5 THz": {"in_the_pure_crystal": 3.5}, "2 THz": {"in_the_pure_crystal": 7.3}, "3 THz": {"in_the_pure_crystal": 6.9}, "4 THz": {"in_the_pure_crystal": 4.9}, "8 THz": {"in_the_pure_crystal": 11}}}, "the_guest's_neighbours": [{"to": "1 B", "distance_Å": 2.1, "stretching_constant_eV_per_Å2": 5.4}, {"to": "2 B", "distance_Å": 2.1, "stretching_constant_eV_per_Å2": 4.2}, {"to": "1 B", "distance_Å": 2.12, "stretching_constant_eV_per_Å2": 3.5}, {"to": "1 As", "distance_Å": 2.43, "stretching_constant_eV_per_Å2": 4.9}, {"to": "2 As", "distance_Å": 2.48, "stretching_constant_eV_per_Å2": 4.6}, {"to": "2 As", "distance_Å": 2.48, "stretching_constant_eV_per_Å2": 3.7}, {"to": "1 As", "distance_Å": 2.51, "stretching_constant_eV_per_Å2": 4.0}], "principal_stiffnesses_against_moving_that_atom_alone_eV_per_Å2": {"Fe": [8.3, 9.1, 13.6]}}}, "structure": {"host": {"cell_in_Å": {"r²SCAN": {"a": 4.787}, "HSE06": {"a": 4.768}, "PBEsol": {"a": 4.778}}, "sites_in_r²SCAN": [["B", "4a", 0.0, 0.0, 0.0], ["As", "4c", 0.25, 0.25, 0.25]], "starting_structure": "a measured one from the Crystallography Open Database"}, "the_guest's_place_in_r²SCAN_as_fractions_of_the_cell": [0.252, 0.252, 0.753], "nearby_atoms_in_r²SCAN_in_Å_from_the_guest_with_x_along_a_and_y_in_the_plane_of_a_and_b": [["Fe", 0.0, 0.0, 0.0], ["B", -1.24, -1.24, 1.17], ["B", -1.25, 1.17, -1.25], ["B", 1.17, -1.24, -1.25], ["B", 1.24, 1.24, 1.24], ["As", 0.01, 2.46, 0.01], ["As", 2.46, 0.01, 0.01], ["As", 0.01, 0.01, 2.47], ["As", -2.52, -0.02, -0.02], ["As", -0.02, -2.52, -0.02], ["As", -0.02, -0.02, -2.52]]}, "notes": {"on all the methods": ["These values are for this defect alone, spread at random, with no clusters or precipitates. The higher concentrations may be far more than the crystal can dissolve.", "A charged defect comes with free carriers or with other defects that balance its charge, and their own scattering is left out, as is any heat that carriers conduct. For a shallow dopant, the free carriers can scatter more than the dopant does.", "Scattering by the defect's spin, or by its hopping between equivalent distortions, is left out.", "In r²SCAN the defect has less symmetry in the small supercell than in the large one. So where HSE06 and PBEsol split neighbours or stiffnesses that are alike in r²SCAN, that's probably their small supercell's doing.", "Spin–orbit coupling is left out.", "In r²SCAN, the added resistivity at 1e20 per cm³ changes by 4.4% without the finest mesh of wavevectors, by relaxation times.", "The pure crystal's own force constants and scattering rates were calculated once beforehand, in 80 core-hours, which the runs below leave out.", "VASP prints its BRMIX warning once in a charged cell's first, rough run, since that starts from neutral atoms' density. That one is harmless."], "on PBEsol": ["Its highest filled level lies only 0.12 eV below the lowest empty one of that spin. The force constants are sensitive to that gap, and phonons may also scatter by exciting the electrons, which is left out."]}, "run_times": ["r²SCAN relaxation in VASP, 3 runs (65 to 217 atoms): 597 to 1,509 s each on 32 vCPUs (AMD EPYC).", "r²SCAN relaxation in VASP (65 atoms): 72 s on 16 vCPUs (AMD EPYC).", "r²SCAN force constants in VASP (65 atoms): 2,382 s on 16 vCPUs (AMD EPYC).", "the change in the force constants, and the supercell's stability, 4 runs: 1 to 2 s each on 4 vCPUs (AMD EPYC, Intel Xeon).", "r²SCAN force constants in VASP, 5 runs (217 atoms): 1,175 to 4,649 s each on 32 vCPUs (AMD EPYC, Intel Xeon).", "the T-matrix, and the Boltzmann equation in phono3py, 3 runs: 272 to 357 s each on 16 vCPUs (AMD EPYC, Intel Xeon).", "the scattering's phase shifts, for any resonances, 3 runs: 62 to 89 s each on 16 vCPUs (AMD EPYC, Intel Xeon).", "HSE06 relaxation in VASP, 2 runs (65 atoms): 1,562 to 1,572 s each on 16 vCPUs (AMD EPYC, Intel Xeon).", "HSE06 single point, with the orbitals' phases, in VASP (65 atoms): 1,479 s on 16 vCPUs (Intel Xeon).", "HSE06 force constants in VASP, 4 runs (65 atoms): 9,088 to 10,773 s each on 16 vCPUs (AMD EPYC, Intel Xeon).", "PBEsol relaxation in VASP (65 atoms): 89 s on 16 vCPUs (AMD EPYC).", "PBEsol force constants in VASP (65 atoms): 821 s on 16 vCPUs (AMD EPYC)."]}